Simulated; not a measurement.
{"formula": "CaB2O(OH)6·2H2O", "space_group": "P-1", "property": "surface energy and band edges", "of": {"face": "(0 1 1)", "termination": "H, with H at 0.52 Å beneath it as cut"}, "method": {"name": "r²SCAN+rVV10 on a slab, with HSE06 for the band edges that are marked so", "program": "dft", "known_error": "In our tests on ten faces, ionisation energies were on average 0.4 eV off in HSE06 and 0.8 in r²SCAN, and up to 1.1 and 1.7 too low (MgO), and seven faces' affinities 0.3 and 0.4 eV off on average, and up to 0.9 and 1.2; the surface energy is untested."}, "notes": ["The band edges are the crystal's own, and leave out the face's states in the gap.", "Layers, chains or molecules can stay where the learned potential left them, with forces under the limit, so the outer atoms' moves are unsure.", "The cut isn't flat, but goes round some atoms.", "The cut breaks 3.5 Ca–O (2.51 Å) bonds per nm², besides 10.5 H···O (1.71 to 1.82 Å) hydrogen bonds, for the two new faces together.", "The slab is bare and stoichiometric. A learned potential (PET-OMat) chose its cut and starting positions, from which r²SCAN+rVV10 relaxed it, with its middle held. A reconstruction may have been missed.", "The remaining notes are on the crystal's structure and ground state.", "The gap in r²SCAN+rVV10 is typically 20 to 30% too narrow, by our tests."], "caution": "Some of these results are doubtful; see the notes after them.", "structure": {"cell": {"a": 6.451, "b": 7.709, "c": 8, "alpha": 68.81, "beta": 68.27, "gamma": 74.08}, "sites": [["Ca", "2i", 0.0952, 0.501, 0.2366], ["H", "2i", 0.0873, 0.1766, 0.6062], ["H", "2i", 0.1525, 0.7513, 0.4205], ["H", "2i", 0.2106, 0.1952, 0.0451], ["H", "2i", 0.1781, 0.8999, 0.0422], ["H", "2i", 0.2625, 0.9954, 0.2731], ["H", "2i", 0.3063, 0.934, 0.4763], ["H", "2i", 0.3805, 0.982, 0.6937], ["H", "2i", 0.4078, 0.2663, 0.7043], ["H", "2i", 0.3975, 0.4197, 0.4464], ["H", "2i", 0.5083, 0.3243, 0.9939], ["B", "2i", 0.1244, 0.8219, 0.8435], ["B", "2i", 0.3499, 0.4991, 0.7926], ["O", "2i", 0.0138, 0.7068, 0.4422], ["O", "2i", 0.1186, 0.0944, 0.1175], ["O", "2i", 0.1522, 0.6461, 0.8058], ["O", "2i", 0.2061, 0.784, 0.006], ["O", "2i", 0.2412, 0.9692, 0.6814], ["O", "2i", 0.3016, 0.3845, 0.6995], ["O", "2i", 0.3557, 0.3832, 0.9857], ["O", "2i", 0.3619, 0.9123, 0.3503], ["O", "2i", 0.4319, 0.4363, 0.3124]], "relaxed_in": "r²SCAN+rVV10", "starting_structure": "a measured one from the Crystallography Open Database", "slab": {"atoms": 132, "thickness_A": 17.9, "surface_cell": {"a": 6.45, "b": 8.88, "gamma": 95.5}}}, "values": {"surface_energy_J_per_m2": 0.39, "ionisation_energy_eV": 6.48, "electron_affinity_eV": 0.6, "ionisation_energy_hse06_eV": 7.33, "electron_affinity_hse06_eV": 0.06, "gap_at_face_eV": 5.66, "empty_surface_states_below_conduction_bottom_eV": 0.22, "tensile_surface_stress_averaged_over_directions_N_per_m": 0.3, "outer_atoms_move_out_from_slab_middle_A": {"H": -0.02}}, "ground_state": {"method": "r²SCAN+rVV10", "program": "dft", "energy_above_hull_meV_per_atom": 0, "magnetic_order": "none"}, "notes_on_the_results": {"notes": ["The lowest of the face's empty states lies only 0.82 eV under the vacuum level, and so may reach well outside the face."]}, "run_times": {"this_property": ["The learned potential PET-OMat, first guess at the structure, which DFT may not use (44 atoms): 13 s on 4 vCPUs (Intel Xeon).", "The learned potential PET-OMat, screening and relaxations of candidate slabs, 4 runs: from 4.5 min (at most 128 atoms, 1 face) to 15 min (at most 200 atoms, 7 faces) on 16 vCPUs (Intel Xeon), summing to 32 min.", "r²SCAN+rVV10 relaxation in a fixed cell, 10 runs (cell with vacuum): from 24 s (88 atoms, 6 k-points, 6 steps) to 79 s (132 atoms, 9 k-points, 9 steps) on 16 vCPUs (Intel Xeon), summing to 8.2 min.", "r²SCAN+rVV10 single point, 18 runs: from 7 s (44 atoms, 45 k-points) to 71 s (132 atoms, 9 k-points, cell with vacuum) on 16 vCPUs, summing to 7.0 min.", "r²SCAN+rVV10 single point with band energies, 7 runs: from 5 s (44 atoms, 3×3×3 k-mesh, bands at 1 k-point) to 1.7 min (132 atoms, 12 k-points, bands at 20 k-points, cell with vacuum) on 16 vCPUs (Intel Xeon), summing to 7.3 min.", "HSE06 single point with band energies (44 atoms, 3×3×3 k-mesh, bands at 1 k-point): 22 s on 16 vCPUs (Intel Xeon).", "HSE06 single point, 5 runs (88 atoms, 4 k-points, cell with vacuum): 53 to 67 s each on 16 vCPUs (Intel Xeon), summing to 5.1 min.", "Together these used 16 vCPU-hours.", "These runs were for 5 cuts of its faces together."]}}